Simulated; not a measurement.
{"series": "Hf0.5Zr0.5O2 with 2n Yb on cation sites and n anion vacancies, in a cell of 32 formula units, stress-free", "what_changes": "the number n", "about": "These values are gathered from the members' own records, and the series may have further members that aren't given here. A pair of members is compared in the methods that have both. The methods disagree on it if two put it in opposite orders, each by more than any stated margin, and it's otherwise too close to tell if one is within that margin. Signs are counted likewise. A percentage is null where the mean size is within the margin. Agreement between methods doesn't show that they're right.", "quantities": [{"quantity": "the monoclinic (P2₁/c) phase's energy over the polar phase's, in meV per formula unit", "methods_and_checks": ["DFT, from structures that the learned potential PET-MAD proposed. Each semilocal functional has its own relaxations, and any other method is a single point on those of r²SCAN+rVV10. The nearest checks against measurements follow, for r²SCAN+rVV10. The tetragonal phase's energy over the monoclinic's at 0 K, against the heats of that change in hot HfO2 and ZrO2: 28% too high on 2 values (mark 30%); the change is 98% off. This missed our marks. Whether the dopants with which one lab found a high remanent polarisation (Y, La, Sr, Ba, Nd, Sm and Er) favour polar over monoclinic HfO2, at 6.25%, more than those with a low one (Al, Ga, In, Mg, Co and Ni): 42 of 42 pairs go the right way. This met our marks. The order within either group wasn't tested. Which way HfO2's phases move with more Y, Sr, Ba, Mg or Ce, against experiment: 5 of 6 go the right way. This met our marks. The wrong one is Mg's."], "members": [{"member": "n = 0 (Hf16Zr16O64)", "r²SCAN+rVV10": -38.9, "r²SCAN": -55.7, "PBEsol": -56.4, "LDA": -44.2, "HSE06": -65.6}, {"member": "n = 1 (Hf15Zr15Yb2O63)", "r²SCAN+rVV10": -31.0, "r²SCAN": -47.4, "PBEsol": -47.8, "LDA": -35.9, "HSE06": -57.7}, {"member": "n = 2 (Hf14Zr14Yb4O62)", "r²SCAN": -34.3, "PBEsol": -34.6, "LDA": -19.9, "HSE06": -45.4}, {"member": "n = 3 (Hf13Zr13Yb6O61)", "note": "Its own record lists a doubt. The cell that is listed as the polar phase is strongly distorted, and lies 33% of the way to the tetragonal phase. The cell that is listed as the monoclinic phase is strongly distorted, and lies 25% of the way to the tetragonal phase.", "r²SCAN": -28.5, "PBEsol": -25.3, "LDA": -9.6, "HSE06": -37.8}]}, {"quantity": "the tetragonal (P4₂/nmc) phase's energy over the polar phase's, in meV per formula unit", "methods_and_checks": ["DFT, from structures that the learned potential PET-MAD proposed. Each semilocal functional has its own relaxations, and any other method is a single point on those of r²SCAN+rVV10. The nearest checks against measurements follow, for r²SCAN+rVV10. The tetragonal phase's energy over the monoclinic's at 0 K, against the heats of that change in hot HfO2 and ZrO2: 28% too high on 2 values (mark 30%); the change is 98% off. This missed our marks. Whether the dopants with which one lab found a high remanent polarisation (Y, La, Sr, Ba, Nd, Sm and Er) favour polar over monoclinic HfO2, at 6.25%, more than those with a low one (Al, Ga, In, Mg, Co and Ni): 42 of 42 pairs go the right way. This met our marks. The order within either group wasn't tested. Which way HfO2's phases move with more Y, Sr, Ba, Mg or Ce, against experiment: 5 of 6 go the right way. This met our marks. The wrong one is Mg's."], "members": [{"member": "n = 0 (Hf16Zr16O64)", "r²SCAN+rVV10": 53.9, "r²SCAN": 56.4, "PBEsol": 50.5, "LDA": 39.2, "HSE06": 54.2}, {"member": "n = 1 (Hf15Zr15Yb2O63)", "r²SCAN+rVV10": 21.3, "r²SCAN": 27.1, "PBEsol": 20.5, "LDA": 4.6, "HSE06": 24.6}, {"member": "n = 2 (Hf14Zr14Yb4O62)", "r²SCAN": -6.1, "PBEsol": -13.3, "LDA": -29.7, "HSE06": -10.2}, {"member": "n = 3 (Hf13Zr13Yb6O61)", "note": "In r²SCAN+rVV10 the tetragonal cell is nearer to the cubic phase than to the tetragonal one. Its own record lists a doubt. The cell that is listed as the polar phase is strongly distorted, and lies 33% of the way to the tetragonal phase. Of the Hf and Zr that could have eight bonds in the tetragonal cell, fewer keep them in r²SCAN (55%) than in r²SCAN+rVV10 (80%). So that cell has distorted there, and part of the difference between the functionals is one of structure.", "PBEsol": -45.8, "LDA": -62.3, "HSE06": -43.5}]}, {"quantity": "the polar phase's gap, in eV", "methods_and_checks": ["DFT, from structures that the learned potential PET-MAD proposed. Each semilocal functional has its own relaxations, and any other method is a single point on those of r²SCAN+rVV10. The gap counts a defect's level. The nearest checks against measurements follow. The HSE06 gap, against a film of Hf0.5Zr0.5O2: 6% too high on 1 value (mark 10%). This met our marks."], "members": [{"member": "n = 0 (Hf16Zr16O64)", "r²SCAN+rVV10": 4.58, "r²SCAN": 4.58, "PBEsol": 4.03, "LDA": 4.05, "HSE06": 5.72}, {"member": "n = 1 (Hf15Zr15Yb2O63)", "r²SCAN+rVV10": 3.79, "r²SCAN": 3.87, "PBEsol": 3.39, "LDA": 3.36, "HSE06": 4.91}, {"member": "n = 2 (Hf14Zr14Yb4O62)", "r²SCAN+rVV10": 4.2, "r²SCAN": 4.24, "PBEsol": 3.75, "LDA": 3.75, "HSE06": 5.33}, {"member": "n = 3 (Hf13Zr13Yb6O61)", "note": "Its own record lists a doubt. The cell that is listed as the polar phase is strongly distorted, and lies 33% of the way to the tetragonal phase.", "r²SCAN+rVV10": 3.81, "r²SCAN": 3.86, "PBEsol": 3.39, "LDA": 3.35, "HSE06": 4.89}], "agreement": {"margin": 0.03, "all methods": {"on_each_member's_sign": {"agree": 4, "disagree": 0}, "on_each_pair's_order": {"agree": 5, "disagree": 0, "too_close_to_tell": 1}}, "r²SCAN against r²SCAN+rVV10": {"on_each_member's_sign": {"agree": 4, "disagree": 0}, "on_each_pair's_order": {"agree": 5, "disagree": 0, "too_close_to_tell": 1}, "mean_difference": 0.0425, "mean_absolute_difference_as_percent_of_the_mean_size": 1.0, "mean_absolute_difference_in_changes_between_members_as_percent_of_their_mean_size": 9.1}, "PBEsol against r²SCAN+rVV10": {"on_each_member's_sign": {"agree": 4, "disagree": 0}, "on_each_pair's_order": {"agree": 5, "disagree": 0, "too_close_to_tell": 1}, "mean_difference": -0.455, "mean_absolute_difference_as_percent_of_the_mean_size": 11.1, "mean_absolute_difference_in_changes_between_members_as_percent_of_their_mean_size": 17.4}, "LDA against r²SCAN+rVV10": {"on_each_member's_sign": {"agree": 4, "disagree": 0}, "on_each_pair's_order": {"agree": 5, "disagree": 0, "too_close_to_tell": 1}, "mean_difference": -0.468, "mean_absolute_difference_as_percent_of_the_mean_size": 11.4, "mean_absolute_difference_in_changes_between_members_as_percent_of_their_mean_size": 11.2}, "HSE06 against r²SCAN+rVV10": {"on_each_member's_sign": {"agree": 4, "disagree": 0}, "on_each_pair's_order": {"agree": 5, "disagree": 0, "too_close_to_tell": 1}, "mean_difference": 1.12, "mean_absolute_difference_as_percent_of_the_mean_size": 27.3, "mean_absolute_difference_in_changes_between_members_as_percent_of_their_mean_size": 6.9}}}, {"quantity": "the barrier to uniform reversal by the tetragonal structure, in meV per formula unit", "methods_and_checks": ["DFT, from structures that the learned potential PET-MAD proposed. Each semilocal functional has its own relaxations, and any other method is a single point on those of r²SCAN+rVV10. A barrier is its top over the starting state, so it leaves out the larger climb from any lower structure on the way. Barriers have no measured values. The nearest checks against measurements follow, for r²SCAN+rVV10. The steepest slope of a uniform reversal's energy against its polarisation, on the route where it's least, against the coercive fields along c of (111) HfO2 films with Ce, Y or Zr: 7.7 times as large on 5 values (mark 50%). This missed our marks. Films switch by nuclei and moving walls."], "members": [{"member": "n = 0 (Hf16Zr16O64)", "r²SCAN+rVV10": 62.2, "r²SCAN": 61.1, "PBEsol": 59.2, "LDA": 56.9, "HSE06": 59.4}, {"member": "n = 1 (Hf15Zr15Yb2O63)", "r²SCAN+rVV10": 45.2, "r²SCAN": 46.2, "PBEsol": 43.2, "LDA": 39.2, "HSE06": 44.0}, {"member": "n = 2 (Hf14Zr14Yb4O62)", "note": "No value, as the reversed state relaxed to a structure nearer to the tetragonal phase."}, {"member": "n = 3 (Hf13Zr13Yb6O61)", "note": "No value, as the reversed state relaxed to a structure nearer to the cubic phase."}], "agreement": {"margin": 2.0, "all methods": {"on_each_member's_sign": {"agree": 2, "disagree": 0}, "on_each_pair's_order": {"agree": 1, "disagree": 0}}, "r²SCAN against r²SCAN+rVV10": {"on_each_member's_sign": {"agree": 2, "disagree": 0}, "on_each_pair's_order": {"agree": 1, "disagree": 0}, "mean_difference": -0.05, "mean_absolute_difference_as_percent_of_the_mean_size": 2.0, "mean_absolute_difference_in_changes_between_members_as_percent_of_their_mean_size": 12.4}, "PBEsol against r²SCAN+rVV10": {"on_each_member's_sign": {"agree": 2, "disagree": 0}, "on_each_pair's_order": {"agree": 1, "disagree": 0}, "mean_difference": -2.5, "mean_absolute_difference_as_percent_of_the_mean_size": 4.7, "mean_absolute_difference_in_changes_between_members_as_percent_of_their_mean_size": 5.9}, "LDA against r²SCAN+rVV10": {"on_each_member's_sign": {"agree": 2, "disagree": 0}, "on_each_pair's_order": {"agree": 1, "disagree": 0}, "mean_difference": -5.65, "mean_absolute_difference_as_percent_of_the_mean_size": 10.5, "mean_absolute_difference_in_changes_between_members_as_percent_of_their_mean_size": 4.1}, "HSE06 against r²SCAN+rVV10": {"on_each_member's_sign": {"agree": 2, "disagree": 0}, "on_each_pair's_order": {"agree": 1, "disagree": 0}, "mean_difference": -2.0, "mean_absolute_difference_as_percent_of_the_mean_size": 3.7, "mean_absolute_difference_in_changes_between_members_as_percent_of_their_mean_size": 9.4}}}, {"quantity": "the barrier to uniform reversal across the cation planes, in meV per formula unit", "methods_and_checks": ["DFT, from structures that the learned potential PET-MAD proposed. Each semilocal functional has its own relaxations, and any other method is a single point on those of r²SCAN+rVV10. A barrier is its top over the starting state, so it leaves out the larger climb from any lower structure on the way. Barriers have no measured values. The nearest checks against measurements follow, for r²SCAN+rVV10. The steepest slope of a uniform reversal's energy against its polarisation, on the route where it's least, against the coercive fields along c of (111) HfO2 films with Ce, Y or Zr: 7.7 times as large on 5 values (mark 50%). This missed our marks. Films switch by nuclei and moving walls."], "members": [{"member": "n = 0 (Hf16Zr16O64)", "r²SCAN+rVV10": 148.2, "r²SCAN": 161.8, "PBEsol": 152.4, "LDA": 148.3, "HSE06": 181.5}, {"member": "n = 1 (Hf15Zr15Yb2O63)", "r²SCAN+rVV10": 149.6, "r²SCAN": 161.4, "PBEsol": 151.7, "LDA": 149.2, "HSE06": 180.1}, {"member": "n = 2 (Hf14Zr14Yb4O62)", "r²SCAN+rVV10": 169.9, "r²SCAN": 177.5, "PBEsol": 166.0, "LDA": 166.8, "HSE06": 192.7}, {"member": "n = 3 (Hf13Zr13Yb6O61)", "note": "No value, as the reversed state relaxed to a structure nearer to the tetragonal phase."}], "agreement": {"margin": 2.0, "all methods": {"on_each_member's_sign": {"agree": 3, "disagree": 0}, "on_each_pair's_order": {"agree": 2, "disagree": 0, "too_close_to_tell": 1}}, "r²SCAN against r²SCAN+rVV10": {"on_each_member's_sign": {"agree": 3, "disagree": 0}, "on_each_pair's_order": {"agree": 2, "disagree": 0, "too_close_to_tell": 1}, "mean_difference": 11.0, "mean_absolute_difference_as_percent_of_the_mean_size": 7.1, "mean_absolute_difference_in_changes_between_members_as_percent_of_their_mean_size": 27.6}, "PBEsol against r²SCAN+rVV10": {"on_each_member's_sign": {"agree": 3, "disagree": 0}, "on_each_pair's_order": {"agree": 2, "disagree": 0, "too_close_to_tell": 1}, "mean_difference": 0.8, "mean_absolute_difference_as_percent_of_the_mean_size": 2.2, "mean_absolute_difference_in_changes_between_members_as_percent_of_their_mean_size": 37.3}, "LDA against r²SCAN+rVV10": {"on_each_member's_sign": {"agree": 3, "disagree": 0}, "on_each_pair's_order": {"agree": 2, "disagree": 0, "too_close_to_tell": 1}, "mean_difference": -1.13, "mean_absolute_difference_as_percent_of_the_mean_size": 0.8, "mean_absolute_difference_in_changes_between_members_as_percent_of_their_mean_size": 14.7}, "HSE06 against r²SCAN+rVV10": {"on_each_member's_sign": {"agree": 3, "disagree": 0}, "on_each_pair's_order": {"agree": 2, "disagree": 0, "too_close_to_tell": 1}, "mean_difference": 28.9, "mean_absolute_difference_as_percent_of_the_mean_size": 18.5, "mean_absolute_difference_in_changes_between_members_as_percent_of_their_mean_size": 48.4}}}, {"quantity": "the barrier on the lowest free path found, in meV per formula unit", "methods_and_checks": ["DFT, from structures that the learned potential PET-MAD proposed. Each semilocal functional has its own relaxations, and any other method is a single point on those of r²SCAN+rVV10. A barrier is its top over the starting state, so it leaves out the larger climb from any lower structure on the way. On a free path the rows of atoms needn't reverse in step, so its barrier depends on the cell's size. The main method is r²SCAN+rVV10. The other methods have only the saddle that is highest in the main one. Barriers have no measured values. The nearest checks against measurements follow, for r²SCAN+rVV10. The steepest slope of a uniform reversal's energy against its polarisation, on the route where it's least, against the coercive fields along c of (111) HfO2 films with Ce, Y or Zr: 7.7 times as large on 5 values (mark 50%). This missed our marks. Films switch by nuclei and moving walls."], "members": [{"member": "n = 0 (Hf16Zr16O64)", "r²SCAN+rVV10": 56.8, "r²SCAN": 61.4, "PBEsol": 56.3, "LDA": 55.9}, {"member": "n = 1 (Hf15Zr15Yb2O63)", "r²SCAN+rVV10": 40.5, "r²SCAN": 41.1, "PBEsol": 38.5, "LDA": 34.0, "HSE06": 39.3}, {"member": "n = 2 (Hf14Zr14Yb4O62)", "note": "Not every route had a reversed state to search towards. Its own record lists a doubt. In LDA no saddle was found near the free path's top, so it has no value there.", "r²SCAN+rVV10": 38.0, "r²SCAN": 36.6, "PBEsol": 37.6, "HSE06": 35.8}, {"member": "n = 3 (Hf13Zr13Yb6O61)", "note": "No value, for a reason that its own record gives."}]}, {"quantity": "the polarisation that reverses by the tetragonal structure, in μC/cm²", "methods_and_checks": ["DFT, from structures that the learned potential PET-MAD proposed. Each semilocal functional has its own relaxations, and any other method is a single point on those of r²SCAN+rVV10. The nearest checks against measurements follow, for r²SCAN+rVV10. The polarisation by the tetragonal route, against spontaneous ones inferred from Y-doped HfO2 films: 12% off on 3 values (mark 20%). This met our marks. That polarisation, against √3 times the remanent one of (111) HfO2 films with Ce, Y or Zr: 2.1 times as large on 5 values (mark 20%); the changes are 46% off; 2 of 2 go the right way. This missed our marks. A remanent value counts only the part of a film that is polar and switches."], "members": [{"member": "n = 0 (Hf16Zr16O64)", "r²SCAN+rVV10": 53.8, "r²SCAN": 52.0, "PBEsol": 54.5, "LDA": 56.7}, {"member": "n = 1 (Hf15Zr15Yb2O63)", "r²SCAN+rVV10": 49.4, "r²SCAN": 47.7, "PBEsol": 49.9, "LDA": 51.8}, {"member": "n = 2 (Hf14Zr14Yb4O62)", "note": "No value, as the reversed state relaxed to a structure nearer to the tetragonal phase."}, {"member": "n = 3 (Hf13Zr13Yb6O61)", "note": "No value, as the reversed state relaxed to a structure nearer to the cubic phase."}], "agreement": {"margin": 0.3, "all methods": {"on_each_member's_sign": {"agree": 2, "disagree": 0}, "on_each_pair's_order": {"agree": 1, "disagree": 0}}, "r²SCAN against r²SCAN+rVV10": {"on_each_member's_sign": {"agree": 2, "disagree": 0}, "on_each_pair's_order": {"agree": 1, "disagree": 0}, "mean_difference": -1.75, "mean_absolute_difference_as_percent_of_the_mean_size": 3.4, "mean_absolute_difference_in_changes_between_members_as_percent_of_their_mean_size": 2.3}, "PBEsol against r²SCAN+rVV10": {"on_each_member's_sign": {"agree": 2, "disagree": 0}, "on_each_pair's_order": {"agree": 1, "disagree": 0}, "mean_difference": 0.6, "mean_absolute_difference_as_percent_of_the_mean_size": 1.2, "mean_absolute_difference_in_changes_between_members_as_percent_of_their_mean_size": 4.5}, "LDA against r²SCAN+rVV10": {"on_each_member's_sign": {"agree": 2, "disagree": 0}, "on_each_pair's_order": {"agree": 1, "disagree": 0}, "mean_difference": 2.65, "mean_absolute_difference_as_percent_of_the_mean_size": 5.1, "mean_absolute_difference_in_changes_between_members_as_percent_of_their_mean_size": 11.4}}}, {"quantity": "the polarisation that reverses across the cation planes, in μC/cm²", "methods_and_checks": ["DFT, from structures that the learned potential PET-MAD proposed. Each semilocal functional has its own relaxations, and any other method is a single point on those of r²SCAN+rVV10. The nearest checks against measurements follow, for r²SCAN+rVV10. The polarisation by the tetragonal route, against spontaneous ones inferred from Y-doped HfO2 films: 12% off on 3 values (mark 20%). This met our marks. That polarisation, against √3 times the remanent one of (111) HfO2 films with Ce, Y or Zr: 2.1 times as large on 5 values (mark 20%); the changes are 46% off; 2 of 2 go the right way. This missed our marks. A remanent value counts only the part of a film that is polar and switches."], "members": [{"member": "n = 0 (Hf16Zr16O64)", "r²SCAN+rVV10": 67.3, "r²SCAN": 68.5, "PBEsol": 67.0, "LDA": 66.7}, {"member": "n = 1 (Hf15Zr15Yb2O63)", "r²SCAN+rVV10": 66.4, "r²SCAN": 67.6, "PBEsol": 66.3, "LDA": 66.3}, {"member": "n = 2 (Hf14Zr14Yb4O62)", "r²SCAN+rVV10": 70.6, "r²SCAN": 70.9, "PBEsol": 70.4, "LDA": 75.4}, {"member": "n = 3 (Hf13Zr13Yb6O61)", "note": "No value, as the reversed state relaxed to a structure nearer to the tetragonal phase."}], "agreement": {"margin": 0.3, "all methods": {"on_each_member's_sign": {"agree": 3, "disagree": 0}, "on_each_pair's_order": {"agree": 3, "disagree": 0}}, "r²SCAN against r²SCAN+rVV10": {"on_each_member's_sign": {"agree": 3, "disagree": 0}, "on_each_pair's_order": {"agree": 3, "disagree": 0}, "mean_difference": 0.9, "mean_absolute_difference_as_percent_of_the_mean_size": 1.3, "mean_absolute_difference_in_changes_between_members_as_percent_of_their_mean_size": 21.4}, "PBEsol against r²SCAN+rVV10": {"on_each_member's_sign": {"agree": 3, "disagree": 0}, "on_each_pair's_order": {"agree": 3, "disagree": 0}, "mean_difference": -0.2, "mean_absolute_difference_as_percent_of_the_mean_size": 0.3, "mean_absolute_difference_in_changes_between_members_as_percent_of_their_mean_size": 4.8}, "LDA against r²SCAN+rVV10": {"on_each_member's_sign": {"agree": 3, "disagree": 0}, "on_each_pair's_order": {"agree": 3, "disagree": 0}, "mean_difference": 1.37, "mean_absolute_difference_as_percent_of_the_mean_size": 2.7, "mean_absolute_difference_in_changes_between_members_as_percent_of_their_mean_size": 128.6}}}]}